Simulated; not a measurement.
{"formula": "Cr2(PO4)3", "space_group": "P2_1/c", "property": "magnetic ground state among collinear orders", "method": {"name": "r²SCAN+U (U = 1 eV on Cr)", "program": "dft", "known_error": "On oxides and halides with a U in our tests, it told rightly whether a magnet has a net moment or is an antiferromagnet in 158 of 184, missed measured ordered moments by 0.3 μB on average, and gave an order to 10 of 11 that really have none. Its competing phases and elements may have used any of our builds. Put on one zero, their energies agreed within 0.13 meV per atom in nine of ten, but about one magnetic run in fifty ended in another state."}, "notes": ["The moments are spins alone, and a site's is that within a sphere whose radius is about 0.4 of its atom's shortest bond.", "A label such as Cr1 counts that element's sites, in the structure's order.", "The polarisation is averaged over about 0.1 eV."], "caution": "Some of these results are doubtful; see the notes after them.", "values": {"magnetic_order": "ferromagnetic", "kind_of_order_is_decided_in_this_method": true, "net_moment_μB_per_formula_unit": 3.0, "magnetisation_T": 0.18, "site_moments_μB": {"Cr1": 1.67, "Cr2": 1.56, "O1": -0.08, "O2": -0.06, "O3": -0.07, "O4": -0.05, "O5": -0.1, "O6": -0.07, "O7": -0.06, "O8": -0.06, "O9": -0.09, "O10": -0.05, "O11": -0.07, "O12": -0.07}, "spin_polarisation_at_fermi_level_percent": 100, "whole_band_gap_of_the_insulating_spin_eV": 2.83, "list_of_orders": [{"order": "parallel spins", "energy_meV_per_magnetic_atom": 0}, {"order": "spins opposed in none of the Cr1–Cr2 pairs at 4.57 Å, none of the Cr1–Cr1 pairs at 4.79 Å, none of the Cr2–Cr2 pairs at 4.87 Å and half of the Cr1–Cr2 pairs at 5.12 Å", "energy_meV_per_magnetic_atom": 17.8}, {"order": "spins opposed in none of the Cr1–Cr2 pairs at 4.57 Å, none of the Cr1–Cr1 pairs at 4.79 Å, none of the Cr2–Cr2 pairs at 4.87 Å and all of the Cr1–Cr2 pairs at 5.12 Å", "energy_meV_per_magnetic_atom": 35}, {"order": "spins opposed in all of the Cr1–Cr2 pairs at 4.57 Å, none of the Cr1–Cr1 pairs at 4.79 Å, all of the Cr2–Cr2 pairs at 4.87 Å and none of the Cr1–Cr2 pairs at 5.12 Å", "energy_meV_per_magnetic_atom": 67}]}, "structure": {"cell": {"a": 8.215, "b": 8.422, "c": 14.043, "beta": 124.93}, "sites": [["Cr", "4e", 0.1326, 0.0289, 0.3873], ["Cr", "4e", 0.3735, 0.031, 0.1189], ["P", "4e", 0.0424, 0.7481, 0.509], ["P", "4e", 0.2438, 0.1154, 0.8517], ["P", "4e", 0.4715, 0.6114, 0.8576], ["O", "4e", 0.0281, 0.6379, 0.9189], ["O", "4e", 0.043, 0.668, 0.1062], ["O", "4e", 0.0508, 0.0233, 0.7749], ["O", "4e", 0.1305, 0.1345, 0.0595], ["O", "4e", 0.2091, 0.2044, 0.3403], ["O", "4e", 0.2414, 0.6631, 0.5651], ["O", "4e", 0.3348, 0.5983, 0.8983], ["O", "4e", 0.3141, 0.0659, 0.5482], ["O", "4e", 0.3386, 0.0657, 0.9781], ["O", "4e", 0.389, 0.0817, 0.8196], ["O", "4e", 0.3938, 0.0031, 0.2551], ["O", "4e", 0.4726, 0.7174, 0.3211]], "relaxed_in": "r²SCAN+U (U = 1 eV on Cr)", "starting_structure": "a calculated one from the Alexandria database"}, "ground_state": {"method": "r²SCAN+U", "program": "dft", "energy_above_hull_meV_per_atom": 77}, "notes_on_the_results": {"notes": ["By their coarse meshes of k-points, the list's energies can be several meV off.", "This is the lowest state found from 25 collinear starts. The list's distances and energies, per Cr, are from rougher runs with fewer k-points, on the structure relaxed from parallel spins. With the two compared states relaxed and with the full k-points, the best other state lies 15.3 meV per Cr higher. The list leaves out further states, from +35 up.", "The electrons with a U may settle in several states, and this is the lowest that a search found in this cell.", "It is a half-metal, with its gap in the minority spin.", "The crystal comes out as a metal with its U, which suits insulators: a U favours moments, and an order of charges or orbitals that would open a gap can be missed."]}}